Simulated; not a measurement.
{"formula": "Lu3Ru2Ge3", "space_group": "Cmcm", "property": "orbital make-up of the electronic states", "method": {"name": "r²SCAN, with Löwdin's projections of the states", "program": "our DFT code", "known_error": "In our tests on 61 crystals, our DFT code and VASP agreed within 0.05 eV on a centre and 1 point on a share nine times in ten, but another choice of orbitals often changes a share by 10 to 60% of itself, and typically moves a centre by 0.1 eV, or by 0.3 for an early metal's d and 0.7 for a metal's p."}, "notes": ["Our DFT code projects the states on free atoms' orbitals, made orthogonal by Löwdin's method, and our own script averages over energy, so counts and shares are approximate.", "A shell's centre is the mean energy of the middle 80% of its filled states, over all its element's atoms, and its marks are the means around their 10% and 90% points. Its count includes its share of the bonds, so a formally empty shell has one too.", "Energies are from the Fermi level, and states are counted down to −12 eV, or −17 for Lu 5d, Ge 4s and Ge 4p. A shell may have gaps between its marks, so its centre is a mean and needn't be a level. Weight in a distant band can pull a mark far out, and the centre too.", "Densities of states are of both spins, and are converged to about 5%, except beside narrow peaks and in dips. Those at the Fermi level are averaged over about 0.1 eV, so beside a steep edge they take in its tail.", "The rest of the states lies in shells that aren't named, such as most elements' outer s, or in no orbital, as between the atoms. Most metals' empty p shells aren't projected on, so their neighbours' counts and shares take in part of that weight.", "The d shell of Lu is wide enough to take in part of the neighbours' states, so its weight in the filled states and at the Fermi level can be too high.", "r²SCAN puts Lu's filled 4f levels too high, so their centre is too shallow.", "These states are calculated without spin–orbit coupling, which would split Lu 4f."], "structure": {"cell": {"a": 4.2, "b": 10.581, "c": 13.638}, "sites": [["Lu", "4c", 0, 0.1482, 0.25], ["Lu", "8f", 0, 0.4223, 0.113], ["Ru", "8f", 0, 0.2873, 0.583], ["Ge", "4c", 0, 0.8398, 0.25], ["Ge", "8f", 0, 0.1143, 0.0408]], "relaxed_in": "r²SCAN", "starting_structure": "a calculated one from the Materials Project"}, "values": {"filled_shells": {"Lu 5d": {"electrons_per_atom": 2.1, "centre_eV": -2.6, "lower_mark_eV": -7.9, "upper_mark_eV": -0.4}, "Lu 4f": {"electrons_per_atom": 14.0, "centre_eV": -4.8, "lower_mark_eV": -4.9, "upper_mark_eV": -4.7}, "Ru 4d": {"electrons_per_atom": 7.5, "centre_eV": -2.28, "lower_mark_eV": -4.5, "upper_mark_eV": -0.7}, "Ge 4s": {"electrons_per_atom": 1.3, "centre_eV": -9.13, "lower_mark_eV": -10.7, "upper_mark_eV": -5.5}, "Ge 4p": {"electrons_per_atom": 2.9, "centre_eV": -3.19, "lower_mark_eV": -5.4, "upper_mark_eV": -0.9}}, "states_at_the_fermi_level_per_eV_per_atom": 0.33, "mean_states_per_eV_per_atom_in_ranges_from_the_fermi_level": {"−1.5 to 0 eV": 0.79, "−0.3 to 0 eV": 0.43, "0 to 0.3 eV": 0.28, "0 to 1.5 eV": 0.52}, "shares_at_the_fermi_level_percent": {"Lu 5d": 38, "Ru 4d": 34, "Ge 4p": 18, "Ge 4s": 2, "the rest": 8}, "states_at_the_fermi_level_per_eV_per_atom_of_its_element": {"Lu 5d": 0.33, "Lu 4f": 0.002, "Ru 4d": 0.45, "Ge 4s": 0.016, "Ge 4p": 0.16}}, "ground_state": {"method": "r²SCAN", "program": "our DFT code", "energy_above_hull_meV_per_atom": 0, "magnetic_order": "none"}, "notes_on_the_results": {"notes": ["Within 1.5 eV of the Fermi level the density of states, per eV and atom and averaged over about 0.1 eV, is highest (1.13) at −1.20 eV. Within 1.5 eV of the Fermi level it is lowest (0.26) at +0.20 eV."]}, "run_times": {"this_property": ["Our DFT code, r²SCAN single point with density of states (16 atoms, 243 k-points, 1,445-point k-mesh for the density of states): 94 s on 16 vCPUs (AMD EPYC)."]}}